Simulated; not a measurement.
{"formula": "ZnZr6N3", "space_group": "P2_1/m", "property": "Bader charges", "method": {"name": "r²SCAN, with Bader's analysis of the density", "program": "our DFT code", "known_error": "In our tests on over 100 crystals, our DFT code's and VASP's mean charges of an element differed by 0.01 e in the median, and by about 0.3 e at most, in perchlorates, where our DFT code's match a calculation with all the electrons."}, "notes": ["Sites are numbered by element in the order of the structure's list, and are given only where an element's atoms differ by 0.05 e or more.", "A Bader charge is not an oxidation state: in a salt it's usually smaller, and in an alloy it also counts how the atoms share the space.", "Our own script averages the atoms' charges, and gives any maximum of the density on a bond between two like atoms of a non-metal or metalloid to those atoms.", "Electrons between the atoms, as in an electride, count as an atom's unless the density has a maximum there."], "structure": {"cell": {"a": 10.066, "b": 3.251, "c": 10.3, "beta": 108.5}, "sites": [["Zn", "2e", 0.1132, 0.25, 0.365], ["Zr", "2e", 0.0432, 0.25, 0.8757], ["Zr", "2e", 0.2604, 0.25, 0.168], ["Zr", "2e", 0.4471, 0.25, 0.7328], ["Zr", "2e", 0.6398, 0.25, 0.5496], ["Zr", "2e", 0.6585, 0.25, 0.0553], ["Zr", "2e", 0.8446, 0.25, 0.3604], ["N", "2e", 0.2357, 0.25, 0.785], ["N", "2e", 0.4525, 0.25, 0.3572], ["N", "2e", 0.8564, 0.25, 0.976]], "relaxed_in": "r²SCAN", "starting_structure": "a calculated one from the Alexandria database"}, "values": {"mean_charges_e": {"Zn": -1.5, "Zr": 1.22, "N": -1.94}, "charges_of_unlike_sites_e": {"Zr1": 1.72, "Zr2": 1.15, "Zr3": 0.79, "Zr4": 1.42, "Zr5": 1.08, "Zr6": 1.18}, "mean_basin_volumes_Å3": {"Zn": 24.4, "Zr": 16.4, "N": 12.4}}, "ground_state": {"method": "r²SCAN", "program": "our DFT code", "energy_above_hull_meV_per_atom": 75, "magnetic_order": "none"}, "run_times": {"this_property": ["Our DFT code, r²SCAN single point with Bader charges (20 atoms, 264 k-points): 30 s on 16 vCPUs (AMD EPYC)."]}}